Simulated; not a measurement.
{"formula": "Cr2ReO6", "space_group": "P4_2/mnm", "property": "magnetic ground state among collinear orders", "method": {"name": "r²SCAN+U (U = 1 eV on Cr)", "program": "dft", "known_error": "On oxides and halides with a U in our tests, it told rightly whether a magnet has a net moment or is an antiferromagnet in 158 of 184, missed measured ordered moments by 0.3 μB on average, and gave an order to 10 of 11 that really have none. Its competing phases and elements may have used one too. Put on one zero, their energies agreed within 0.13 meV per atom in nine of ten, but about one magnetic run in fifty ended in another state."}, "notes": ["The moments are spins alone, and a site's is that within a sphere whose radius is about 0.4 of its atom's shortest bond. That holds only a third to three quarters of a 4d or 5d ion's spin.", "The values with spin–orbit coupling rest on a further run, with no atom moved and the spins started along c. All the others leave it out.", "The magnetic orders were compared without spin–orbit coupling, which is strong on Re, and can change which is lowest."], "caution": "Some of these results are doubtful; see the notes after them.", "values": {"magnetic_order": "ferromagnetic", "kind_of_order_is_decided_in_this_method": true, "net_moment_μB_per_formula_unit": 7.0, "magnetisation_T": 0.88, "site_moments_μB": {"Cr": 2.44, "Re": 0.57}, "with_spin_orbit": {"sizes_of_spin_moments_μB": {"Cr": 2.43, "Re": 0.56}, "net_spin_moment_μB_per_formula_unit": 6.97}, "without_it_on_the_same_k_points": {"sizes_of_spin_moments_μB": {"Cr": 2.43, "Re": 0.57}, "net_spin_moment_μB_per_formula_unit": 7.0}, "list_of_orders": [{"order": "parallel spins", "energy_meV_per_magnetic_atom": 0}, {"order": "spins opposed in all of the Cr–Cr pairs at 3.00 Å, none of the Cr–Re pairs at 3.01 Å, half at 3.53 Å and half of the Cr–Cr pairs at 4.53 Å", "energy_meV_per_magnetic_atom": 7.4}, {"order": "spins opposed in none of the Cr–Cr pairs at 3.00 Å, none of the Cr–Re pairs at 3.01 Å, half at 3.53 Å and half of the Cr–Cr pairs at 4.53 Å", "energy_meV_per_magnetic_atom": 8.1}, {"order": "Cr opposed to Re (spins opposed in none of the Cr–Cr pairs at 3.00 Å, all of the Cr–Re pairs at 3.01 Å, all at 3.53 Å and none of the Cr–Cr pairs at 4.53 Å) (0.3 μB on Re)", "energy_meV_per_magnetic_atom": 69}]}, "measured": ["The measured magnetic order of its Cr atoms is antiferromagnetic, with k = (1/2, 0, 1/2), at 2 K, by neutron diffraction, on a powder (Alonso and Fernandez Diaz, Experimental report 5-31-2464, 2017).", "A real order can be non-collinear, or repeat over a longer distance than any of the few arrangements that are calculated.", "Measured: ordered moment 1.63 μB (for Cr, 2 K, neutron powder diffraction).", "Measured: ordered moment 0.26 μB (for Re, 2 K, neutron powder diffraction)."], "structure": {"cell": {"a": 4.526, "c": 9.027}, "sites": [["Cr", "4e", 0, 0, 0.3339], ["Re", "2a", 0, 0, 0], ["O", "4f", 0.2964, 0.2964, 0], ["O", "8j", 0.3071, 0.3071, 0.3365]], "relaxed_in": "r²SCAN+U (U = 1 eV on Cr)", "starting_structure": "a measured one from the Crystallography Open Database"}, "ground_state": {"method": "r²SCAN+U", "program": "dft", "energy_above_hull_meV_per_atom": 11}, "notes_on_the_results": {"notes": ["By their coarse meshes of k-points, the list's energies can be several meV off.", "This is the lowest state found from 22 collinear starts. The list's distances and energies, per Cr or Re atom, are from rougher runs with fewer k-points, on the structure relaxed from parallel spins. With the two compared states relaxed and with the full k-points, the best other state lies 6.5 meV per Cr or Re atom higher. The gap depends on the magnetic order: on the k-points of the final runs in r²SCAN+U, an order with opposed spins at +6.5 meV per Cr or Re atom has a gap about 0.4 eV wider than the given order's. The list leaves out further states, from +13.4 up.", "The electrons with a U may settle in several states, and this is the lowest that a search found in this cell.", "The crystal has moments on Re, which has no U, and in our tests on such compounds the gap in r²SCAN+U was typically a third of HSE06's."]}}